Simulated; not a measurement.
{"formula": "Eu2TiO5", "space_group": "Pnma", "property": "magnetic ordering temperature, exchange couplings and magnons", "method": {"name": "r²SCAN+U (U = 5.4 eV on Eu) linear response, with a classical Monte Carlo", "program": "The DFT code and UppASD 6.0.2", "known_error": "Our tests had too few crystals with such spins to give its error."}, "notes": ["These values belong to the calculated collinear order, which may well not be the real one, and another order would have others.", "The spins are turned slightly, with all the electrons free to relax, and the energy is mapped on E = −Σ J e·e over pairs of unit vectors, so a positive J favours parallel spins.", "The response is on a k-mesh of 48 points, with 332 empty bands and a smearing of 0.05 eV.", "The Curie–Weiss temperature is much rougher than an ordering temperature, and can have the wrong sign where couplings compete.", "With the same couplings, quantum spins S would have mean-field and Curie–Weiss temperatures (S + 1)/S times as large as these classical ones.", "The model leaves out the spins' dipolar energy, which matters where they order at a few kelvin.", "With a U the couplings and magnons may still be too strong. Classical spins order too low, which can hide that in the temperature.", "An element's sites are numbered as they come in the structure.", "The remaining notes are on the crystal's structure and ground state.", "r²SCAN puts Eu's filled 4f levels too high, which narrows the gap of a compound of divalent Eu or closes it, and its volume can be 5% too small. It also binds trivalent Eu too weakly, by about 0.6 eV for each Eu atom beyond its usual error, in our test against measurement.", "Beside the open 4f shell of trivalent Ce, Eu or Yb, the gap in r²SCAN usually opens at the 4f levels, and was 4 to 8 times too narrow in our tests on five oxides.", "r²SCAN can choose the wrong magnetic order, or give one to a crystal that really has none."], "caution": "Some of these results are doubtful; see the notes after them.", "structure": {"cell": {"a": 10.603, "b": 3.778, "c": 11.25}, "sites": [["Eu", "4c", 0.1066, 0.25, 0.2197], ["Eu", "4c", 0.1355, 0.25, 0.5604], ["Ti", "4c", 0.1833, 0.25, 0.8777], ["O", "4c", 0.021, 0.25, 0.8394], ["O", "4c", 0.2267, 0.25, 0.0414], ["O", "4c", 0.2681, 0.25, 0.7295], ["O", "4c", 0.2639, 0.25, 0.3813], ["O", "4c", 0.4932, 0.25, 0.1033]], "relaxed_in": "r²SCAN", "starting_structure": "a measured one from the Crystallography Open Database"}, "values": {"curie_temperature_K": null}, "ground_state": {"method": "r²SCAN", "program": "dft", "energy_above_hull_meV_per_atom": 0, "magnetic_order": "ferromagnetic"}, "notes_on_the_results": {"notes": ["None of the figures below is given as a value, since its Eu has the moment of the trivalent ion, whose real orbital moment cancels its spin, so that the real crystal may lack the model's spins on Eu.", "In this calculation it is an insulator. Its spins are Eu1 6.00 and Eu2 6.00 μB, with what they induce around them.", "The chief couplings in meV, each with the first atom's number of such neighbours: Eu2–Eu2 +0.11 (2 at 3.70 Å), −0.05 (2 at 3.78 Å); Eu1–Eu2 −0.07 (2 at 3.78 Å), −0.20 (1 at 3.84 Å), −0.01 (2 at 4.03 Å); Eu1–Eu1 −0.08 (2 at 3.78 Å).", "All of one atom's couplings add up to: Eu1 −0.45, Eu2 −0.19 meV. The model fades them out between 7 and 14 Å, and each sum is of the faded ones, though the chief couplings are given whole.", "Cooled in UppASD, the model ends in a spiral with a period of about 5.2 Å, 0.36 meV per spin below this order. In that state the Eu1–Eu2 pairs at 3.78 Å that are parallel in this order have a mean cosine of −0.64, and the Eu1–Eu2 pairs at 3.84 Å that are parallel in this order have a mean cosine of −1.00.", "In a classical Monte Carlo (UppASD) the cooled state orders at 0.59 K, against 1.6 K in mean field. That state isn't the collinear order that was calculated. Couplings from small turns may not hold so far from the calculated order, so they suggest only that turning some spins would lower it. The Curie–Weiss temperature is −1.2 K for these classical spins.", "In our tests this response put near neighbours' couplings up to about 4 meV too far in favour of the order that it started from. With couplings as weak as these, that can decide whether the order is stable, and raise its temperature and its magnons' energies and speeds.", "The remaining notes are on the crystal's structure and ground state.", "Its Eu has a moment of about 6 μB, which marks it as trivalent, or nearly so. The real trivalent ion has no moment in its ground state, since its orbital moment, which is left out here, cancels its spin. r²SCAN also puts its one empty majority-spin 4f level at or just above the Fermi level, which closes any real gap or makes it far too narrow."]}, "run_times": {"this_property": ["r²SCAN+U single point (32 atoms, 32 k-points, spin-polarised, light settings): 18 s on 16 vCPUs (AMD EPYC).", "r²SCAN+U single point with exchange couplings (32 atoms, 48 k-points, spin-polarised): 19 min on 16 vCPUs (AMD EPYC).", "UppASD, classical Heisenberg Monte Carlo temperature scan with the model's ground state (8 spins and 836 couplings per cell, supercells of some thousands of spins): 76 s on 16 vCPUs (AMD EPYC).", "Together these used 5.5 vCPU-hours."]}}